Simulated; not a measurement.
{"formula": "Ca2Ag5Ga2", "space_group": "P4/mmm", "property": "optical response and colour of a metal", "method": {"name": "r²SCAN", "program": "dft", "known_error": "In our tests on 21 metals, its reflectance near 633 nm missed the measured one by 4 percentage points in the median, but by 19 to 28 in copper, TiN and AuAl₂, and in an earlier test by 38 in VN."}, "notes": ["The spectrum is that of independent particles, without local fields or spin–orbit coupling. The free electrons' damping isn't calculated, but taken as 0.1 eV. The transitions between bands are smeared by 0.1 eV, and their lifetimes, which would smooth peaks and dips, are left out.", "A reflectance is a flat surface's at normal incidence, and the colour is that of its mirror reflection in daylight. They and ε are means over polarisations. The film is free-standing and has that mean ε, and the sunlight is AM1.5G. The sphere is far smaller than the wavelength, and a value for a range is a mean over photon energy.", "r²SCAN puts the filled d bands of Ag too high, so any transitions from them begin too low, in a true metal by some tenths of an eV.", "The lowest plasmon is taken as the first energy at which ε₁ rises through zero with an ε₂ under 2, or under 5 if that zero is sharp. The strongest peak of energy loss can lie far higher. Over 8 eV ε₁ often grazes zero, so the plasmon can be many eV wide, and another zero could have counted. Its energy hasn't been tested against measurement."], "structure": {"cell": {"a": 4.437, "c": 9.371}, "sites": [["Ca", "1a", 0, 0, 0], ["Ca", "1b", 0, 0, 0.5], ["Ag", "1c", 0.5, 0.5, 0], ["Ag", "4i", 0, 0.5, 0.2226], ["Ga", "2h", 0.5, 0.5, 0.3665]], "relaxed_in": "r²SCAN", "starting_structure": "a calculated one from the Alexandria database"}, "values": {"unscreened_plasma_energy_of_free_electrons_eV": 5.92, "least_unscreened_plasma_energy_over_polarisations_eV": 4.76, "polarisation_of_plasmon_and_onset": "across c", "lowest_plasmon_eV": 10.55, "interband_onset_eV": null, "reflectance_percent": {"450 nm": 68, "550 nm": 73, "633 nm": 73, "650 nm": 72}, "permittivity_at_633_nm": {"ε1": -15, "ε2": 12}, "interband_ε2": {"0.5 eV": 76, "0.75 eV": 43, "1 eV": 30, "1.25 eV": 19, "1.5 eV": 20, "2 eV": 11, "3 eV": 4.5, "5 eV": 4.0}, "plasmonic_quality_−ε1/ε2_at_633_nm": 1.2, "colour_CIELAB": {"L*": 88, "a*": -1, "b*": 5, "C*": 5}, "sunlight_absorbed_by_an_opaque_piece_percent": 24, "daylight_through_a_10_nm_film_percent": 35, "width_of_hyperbolic_range_eV": 0.0, "absorption_of_a_small_sphere_in_water_um2_per_um3": {"400 to 700 nm": 26, "700 to 1350 nm": 3.9}, "mean_interband_ε2_from_800_to_2500_nm": 34}, "ground_state": {"method": "r²SCAN", "program": "dft", "energy_above_hull_meV_per_atom": 81, "magnetic_order": "none"}, "notes_on_the_results": {"notes": ["The free electrons' plasma energy is 5.92 eV (6.4 across c and 4.8 along c). The plasmon is given for light polarised across c, where the crystal conducts best. With the transitions between bands, the lowest plasmon lies at 10.55 eV, where that polarisation's ε₁ rises through zero and ε₂, with the free electrons' part, is 1.1.", "Up to 8 eV, the mean ε₂ of the transitions between bands has a local peak of 4.2 at 5.6 eV. For light polarised across c, the ε₂ of the transitions between bands is already over 1 at 0.3 eV, the lowest energy that is looked at, so no onset is given. A clear window, in which it stays under 1 just above the plasmon, is looked for only where the plasmon lies under 5 eV.", "At 633 nm, by axis, ε is −11 + 13i across c and −22 + 11i along c. Depending on the polarisation, it reflects 68% across c and 84% along c, a contrast of 16 points.", "Between 0.5 and 5 eV, a small sphere of it in water absorbs with its most prominent peak at 3.76 eV, where its cross-section for each volume is 112 μm² per μm³ and ε is −3.1 + 2.3i for the polarisation that absorbs most. The sphere's plasmon needs ε₁ near −3.5 and a small ε₂."]}, "run_times": {"this_property": ["r²SCAN single point with independent-particle optics (9 atoms, 300 k-points, 75-point k-mesh for the optics, 138 bands, k·p interpolation between the k-points): 67 s on 4 vCPUs (AMD EPYC)."]}}